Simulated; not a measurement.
{"formula": "Zn3MnS4", "space_group": "Pmn2_1", "property": "refractive index and optical absorption", "method": {"name": "r²SCAN by independent particles, moved to HSE06's gap, without excitons, local fields, phonons or spin–orbit coupling", "program": "dft", "known_error": "We have no test on magnets, and in our tests on 54 other crystals with direct gaps over 1.2 eV, it missed the refractive index measured below the gap by 3% on average."}, "notes": ["In a magnet one shift for all transitions is crude, and those within an ion's own shell, which colour many such crystals, are missing.", "The onsets share the error of HSE06's gap. In our tests on eight chalcogenides of divalent manganese, HSE06 missed the measured gap by 0.3 eV on average, and was about 1 eV too narrow in the one oxide.", "The remaining notes are on the crystal's structure and ground state.", "r²SCAN can choose the wrong magnetic order, or give one to a crystal that really has none."], "caution": "Some of these results are doubtful; see the notes after them.", "structure": {"cell": {"a": 7.827, "b": 6.771, "c": 6.309}, "sites": [["Zn", "2a", 0, 0.1745, 0], ["Zn", "4b", 0.2466, 0.3374, 0.5005], ["Mn", "2a", 0, 0.8361, 0.3416], ["S", "2a", 0, 0.1873, 0.3742], ["S", "2a", 0, 0.8364, 0.924], ["S", "4b", 0.2381, 0.3409, 0.8743]], "relaxed_in": "r²SCAN", "starting_structure": "a calculated one from the Alexandria database"}, "values": {"refractive_index_at_long_wavelengths": 2.25, "electronic_permittivity": 5.08, "refractive_index_at_589_nm": 2.35, "refractive_index_at_589_nm_by_polarisation": {"along a": 2.37, "along b": 2.36, "along c": 2.33}, "birefringence_at_long_wavelengths": 0.036, "birefringence_at_589_nm": 0.038, "abbe_number": 17, "onset_of_direct_absorption_at_1_per_μm_eV": 3.47, "onset_above_band_gap_eV": 0.06, "onset_of_direct_absorption_at_10_per_μm_eV": 3.98, "direct_absorption_at_589_nm_per_μm": 0, "efficiency_of_an_ideal_solar_cell_0.5_μm_thick_by_direct_absorption_percent": 1.4}, "ground_state": {"method": "r²SCAN", "program": "dft", "energy_above_hull_meV_per_atom": 78, "magnetic_order": "antiferromagnetic"}, "notes_on_the_results": {"notes": ["Every transition is moved up by 0.75 eV, which makes the least direct gap 3.41 eV, as in HSE06. That is also its band gap.", "The transition across r²SCAN's least direct gap is allowed: its Kane energy 2|p|²/m is 1.59 eV, as a mean over polarisations (0.42 along a, 0.00 along b and 4.4 along c). Another strong transition lies only 0.08 eV higher, and isn't counted.", "Some polarisation reaches 1 per μm at 3.43 eV, and at 3.54 eV all of them do, a spread of 0.11 eV. By axis, it is first reached at 3.53 eV along a, 3.47 eV along b and 3.43 eV along c.", "Up to 10 eV, the mean ε₂, smoothed by 0.1 eV, has peaks of 3.0 at 4.5 eV, 7.8 at 7.0 eV and 7.8 at 8.1 eV.", "The order of its spins splits polarisations that the given structure makes alike, so the spread of the onsets is unsure, and the birefringence may owe something to that order.", "The remaining notes are on the crystal's structure and ground state.", "Another structure of this formula, one from the Materials Project in space group P3m1, lies 67 meV per atom below the crystal.", "Without a U, the gap in r²SCAN of a compound with moments on an open d shell can be several times too narrow."]}, "run_times": {"this_property": ["HSE06 single point with band energies (32 atoms, 12 k-points, bands at 6 k-points, spin-polarised): 51 s on 32 vCPUs (AMD EPYC).", "r²SCAN single point with independent-particle optics (32 atoms, 54 k-points, 297 bands, k·p interpolation between the k-points, spin-polarised): 3.9 min on 16 vCPUs (Intel Xeon).", "r²SCAN single point with independent-particle optics (32 atoms, 54 k-points, 1 k-point for the optics, 79 empty bands, spin-polarised): 3.1 min on 16 vCPUs (Intel Xeon).", "Together these used 2.3 vCPU-hours."]}}